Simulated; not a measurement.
{"formula": "SrCaCuSb2", "space_group": "Cmc2_1", "property": "Mössbauer parameters", "of": {"nucleus": "121Sb"}, "method": {"name": "r²SCAN+rVV10", "program": "dft", "known_error": "In our tests its isomer shifts missed 16 measured ones by 0.5 mm/s on average, and its quadrupole couplings missed 83 measured ones of various elements, three of them Sb's, by 10% in the median."}, "notes": ["The parameters are for atoms at rest. Velocities are for the γ ray of 37.13 keV. The coupling is eQVzz, for the ground level's tabulated quadrupole moment Q of −543 mb (Stone, IAEA, INDC(NDS)-0833, 2021). A site's number counts its element's sites in the structure's order.", "The isomer shift is against InSb, from the density at the nucleus by a straight line that is fitted to the measured shifts of 16 sites. In our tests that line put InSb itself at +0.47 mm/s, and not at zero. How well it ranks similar crystals hasn't been tested.", "Spin–orbit coupling is left out, which can move the gradients at and beside Sb. In our tests it moved some heavy elements' by next to nothing, and Bi's in Bi₂Se₃ by over half."], "values": {"sites": {"Sb1": {"isomer_shift_mm_per_s": 1.18, "quadrupole_coupling_mm_per_s": 4.5, "Vzz_1e21_V_per_m2": -10.3, "asymmetry": 0.26, "Vzz_axis": "at 75° to its shortest bond (to Cu)"}, "Sb2": {"isomer_shift_mm_per_s": 0.88, "quadrupole_coupling_mm_per_s": -7.88, "Vzz_1e21_V_per_m2": 18.0, "asymmetry": 0.77, "Vzz_axis": "at 26° to its shortest bond (to Cu)"}}, "mean_isomer_shift_mm_per_s": 1.03}, "structure": {"cell": {"a": 4.583, "b": 17.228, "c": 7.131}, "sites": [["Sr", "4a", 0, 0.2074, 0], ["Ca", "4a", 0, 0.0135, 0.2642], ["Cu", "4a", 0, 0.4142, 0.1109], ["Sb", "4a", 0, 0.1559, 0.5301], ["Sb", "4a", 0, 0.436, 0.4869]], "relaxed_in": "r²SCAN+rVV10", "starting_structure": "a calculated one from the Open Quantum Materials Database"}, "ground_state": {"method": "r²SCAN+rVV10", "program": "dft", "energy_above_hull_meV_per_atom": 87, "magnetic_order": "none"}, "notes_on_the_results": {"notes": ["By Löwdin's projections, Sb1's valence shell holds 1.56 s and 4.06 p electrons, of which the p orbital along the axis of Vzz holds 1.40 electrons, and the two across it 1.33 each on average; Sb2's valence shell holds 1.56 s and 3.98 p electrons, of which the p orbital along the axis of Vzz holds 1.23 electrons, and the two across it 1.38 each on average. These counts move charge from anions to cations, so they compare only between sites with like neighbours, and to about 0.03 electron. In our tests an imbalance of under 0.2 electron followed the gradient poorly. In a few test crystals an s electron was worth about −19 mm/s of shift, and a p electron +1."]}, "run_times": {"this_property": ["r²SCAN+rVV10 single point with electric field gradients, 2 runs (10 atoms): 26 s (756 k-points) and 42 s (1,512 k-points) on 16 vCPUs (AMD EPYC).", "r²SCAN+rVV10 single point (10 atoms, 360 k-points): 30 s on 16 vCPUs (AMD EPYC).", "Together these used 26 vCPU-minutes."]}}